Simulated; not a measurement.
{"material": "amorphous Zr₉₀Ta₁₀ oxide", "family": "amorphous high-κ oxides", "design": {"base": "Zr", "second": "Ta", "second_percent": 10, "third": null, "third_percent": 0, "fourth": null, "fourth_percent": 0, "nitrogen": 0}, "nominal_atomic_percent": {"O": 67.21, "Ta": 3.28, "Zr": 29.51}, "method": "One cell of this glass, which learned potentials quenched from the melt and DFT then relaxed. One cell's values scatter about the glass's. Springs kept the hot anions from pairing. So fast a quench leaves more disorder than a real glass has, and the composition may really crystallise or unmix. VASP then calculated the cells in r²SCAN+rVV10 at one k-point, without spin. A cell counts as relaxed if no force is over 0.15 eV/Å. A learned potential proposes how the ions follow a strain or a field, and directions in which it slides are pinned. That can leave one cell's modulus a fifth too high. The moduli are Voigt's averages, an upper bound. Neighbours are counted within 1.32 times the cation's usual distance to its three nearest anions, and their means are over the cations. The mean bond length averages each kind of bond's median. The formation energy is from the elements' crystals and molecules, whose runs had their own cutoff and k-meshes, with no correction. The electrons' responses are plain r²SCAN's. The spectrum is of independent electrons on a finer mesh, with the empty bands raised by HSE06's shift. Tauc's line is fitted where α is 30,000 to 200,000 per cm, and no gap is given where it ends well below the cells' lowest transitions. The index is at 633 nm, from ε∞ in a finite field, with that spectrum's dispersion.", "check_against_measurements": {"summary": "Against measurements on dense films and bulk glasses of oxides and oxynitrides, this method's mean error, and its root-mean-square error in a change, were: density 1% low and 5% (45 cases); Young's modulus 18% low and 21% (29 cases); index 1% high and 3% (34 cases); dielectric constant κ 3% low and 37% (76 cases); Tauc gap 13% low and 23% (31 cases, and 1 with no value). Over amorphous materials of all sorts, they were 1% high and 2% for 50 bond lengths, and 1% high and 13% for 53 coordination numbers. No formation energy or thermal conductivity was compared.", "properties": {"density": {"bar": "met", "least_change_taken_as_resolved": "12%"}, "Young's modulus": {"bar": "missed, with an error in a change of 21% (23% among films), against a bar of 11% and 64% for predicting no change", "least_change_taken_as_resolved": "26%"}, "refractive index": {"bar": "missed, with an error in a change of 4.1% among films, against a bar of 3.5% and 19% for predicting no change", "least_change_taken_as_resolved": "7%"}, "dielectric constant κ": {"bar": "missed, with an error in a change of 37% (45% among films), against a bar of 15% and 90% for predicting no change", "least_change_taken_as_resolved": "57%"}, "Tauc gap": {"bar": "missed, with an error in a change of 23%, against a bar of 9% and 39% for predicting no change", "least_change_taken_as_resolved": "26%"}, "mean bond length": {"bar": "missed, with an error in a change of 2.7% among films, against a bar of 2% and 22% for predicting no change", "least_change_taken_as_resolved": "4%"}, "mean coordination number": {"bar": "missed, with an error in a change of 13% (15% among films), against a bar of 10% and 69% for predicting no change", "least_change_taken_as_resolved": "17%"}}}, "known_limit": "In the comparison with measurements, five of nine films with much La or Zr had a calculated κ of 1.6 to 1.8 times the measured one, though two of LaLuO₃ had a third too little. So a rise in κ that comes from adding either may not be real.", "atoms_in_the_cell": {"O": 68, "Ta": 4, "Zr": 29}, "density_g_per_cm3": 5.865, "youngs_modulus_gpa": 124.022, "mean_coordination": 6.424, "mean_bond_length_angstrom": 2.115, "formation_energy_ev_per_atom": -3.579, "static_dielectric_constant": 24.616, "refractive_index": 2.193, "tauc_gap_ev": 4.937, "bulk_modulus_gpa": 111.908, "shear_modulus_gpa": 47.146, "electronic_dielectric_constant": 4.638, "hse06_gap_between_levels_at_gamma_ev": 4.539, "failures": [], "structure_from_the_learned_potential": {"cubic_cell_side_angstrom": 10.801, "positions_angstrom": {"O": [[7.441, 1.068, 5.427], [5.254, 3.035, 6.055], [0.13, 5.388, 3.222], [2.942, 8.439, 7.017], [9.798, 6.28, 1.097], [0.513, 5.466, 8.231], [8.074, 9.433, 5.021], [2.261, 0.531, 7.686], [5.361, 8.561, 7.874], [7.423, 5.077, 7.782], [2.95, 9.472, 4.755], [5.559, 8.411, 4.701], [7.217, 5.126, 0.204], [9.867, 0.202, 0.657], [5.139, 6.298, 6.211], [10.05, 4.908, 5.947], [7.896, 7.499, 6.976], [5.056, 0.152, 9.261], [1.478, 6.352, 1.28], [4.424, 1.256, 1.27], [3.587, 2.308, 9.558], [1.831, 7.417, 3.693], [9.064, 2.596, 7.918], [0.64, 1.518, 9.776], [0.561, 2.407, 1.827], [5.016, 5.701, 8.902], [4.981, 3.801, 0.223], [3.045, 2.023, 4.784], [10.428, 10.157, 8.582], [9.987, 0.198, 6.285], [6.426, 2.721, 8.639], [10.462, 1.965, 4.307], [4.694, 0.349, 6.599], [10.481, 7.784, 7.172], [7.555, 10.221, 7.929], [5.517, 3.674, 3.107], [1.658, 4.076, 4.499], [9.137, 6.99, 4.061], [0.334, 7.713, 9.916], [9.859, 3.749, 10.62], [8.337, 9.065, 10.466], [2.187, 0.032, 0.322], [6.905, 5.785, 3.748], [3.452, 8.924, 2.199], [2.551, 6.346, 9.625], [2.394, 8.968, 9.455], [2.141, 6.321, 6.278], [6.643, 0.02, 0.35], [1.032, 8.82, 1.473], [8.462, 0.83, 2.601], [4.785, 8.76, 0.056], [6.731, 9.557, 2.518], [3.065, 3.986, 7.545], [8.703, 3.707, 2.606], [3.957, 6.089, 1.334], [2.136, 0.666, 2.982], [6.884, 7.396, 9.489], [7.601, 2.424, 0.142], [9.155, 5.854, 9.451], [2.795, 3.287, 2.346], [7.598, 3.987, 5.367], [5.131, 0.324, 3.665], [3.939, 5.726, 4.056], [8.918, 8.525, 2.088], [6.681, 7.1, 1.687], [1.802, 4.046, 10.535], [0.017, 9.696, 3.793], [1.157, 2.518, 6.7]], "Ta": [[8.267, 10.159, 1.29], [1.882, 9.6, 3.259], [1.325, 2.372, 3.63], [6.135, 6.694, 7.843]], "Zr": [[7.293, 7.837, 3.604], [9.102, 9.338, 7.099], [9.28, 0.245, 4.406], [9.315, 6.093, 7.43], [7.269, 2.583, 6.742], [3.316, 2.067, 6.812], [2.136, 2.001, 0.281], [5.607, 4.731, 4.982], [2.914, 7.756, 0.418], [0.556, 9.912, 10.413], [8.084, 3.915, 9.574], [4.993, 10.06, 1.619], [5.978, 10.341, 5.302], [5.605, 1.881, 10.307], [8.147, 7.014, 0.269], [3.471, 7.515, 5.219], [2.309, 5.365, 2.87], [0.01, 1.333, 7.902], [4.343, 2.092, 3.161], [1.527, 7.451, 8.14], [9.343, 2.437, 1.305], [3.573, 4.444, 9.536], [10.685, 7.327, 2.628], [1.255, 4.56, 6.501], [3.655, 9.974, 8.122], [5.745, 5.203, 1.609], [0.34, 5.563, 10.424], [9.02, 4.942, 4.095], [6.492, 9.435, 9.441]]}}, "structure_relaxed_by_dft": {"cubic_cell_side_angstrom": 10.807, "positions_angstrom": {"O": [[7.441, 1.067, 5.439], [5.256, 3.042, 6.068], [0.139, 5.358, 3.214], [2.944, 8.456, 7.009], [9.805, 6.272, 1.106], [0.493, 5.467, 8.23], [8.085, 9.433, 5.023], [2.253, 0.539, 7.716], [5.372, 8.575, 7.868], [7.421, 5.091, 7.779], [2.956, 9.476, 4.742], [5.57, 8.414, 4.699], [7.228, 5.125, 0.209], [9.864, 0.212, 0.635], [5.153, 6.302, 6.211], [10.062, 4.914, 5.939], [7.906, 7.516, 7.006], [5.048, 0.152, 9.279], [1.487, 6.363, 1.281], [4.431, 1.242, 1.28], [3.594, 2.317, 9.558], [1.829, 7.427, 3.692], [9.067, 2.612, 7.919], [0.612, 1.625, 9.764], [0.567, 2.4, 1.832], [5.0, 5.726, 8.908], [4.992, 3.794, 0.233], [3.045, 2.02, 4.8], [10.428, 10.167, 8.592], [9.991, 0.202, 6.294], [6.431, 2.735, 8.651], [10.459, 1.985, 4.316], [4.676, 0.345, 6.613], [10.494, 7.785, 7.166], [7.546, 10.239, 7.918], [5.503, 3.671, 3.117], [1.676, 4.08, 4.515], [9.147, 6.977, 4.069], [0.307, 7.715, 9.915], [9.865, 3.768, 10.631], [8.355, 9.068, 10.461], [2.134, 0.031, 0.293], [6.909, 5.781, 3.733], [3.44, 8.937, 2.178], [2.538, 6.35, 9.62], [2.385, 8.95, 9.458], [2.15, 6.325, 6.286], [6.647, 0.02, 0.355], [1.005, 8.821, 1.489], [8.483, 0.818, 2.601], [4.79, 8.768, 0.048], [6.745, 9.554, 2.514], [3.058, 3.998, 7.57], [8.695, 3.693, 2.588], [3.979, 6.089, 1.301], [2.156, 0.672, 2.983], [6.875, 7.41, 9.503], [7.613, 2.414, 0.136], [9.151, 5.867, 9.456], [2.792, 3.294, 2.37], [7.602, 3.987, 5.363], [5.148, 0.313, 3.685], [3.947, 5.744, 4.044], [8.933, 8.527, 2.085], [6.691, 7.105, 1.68], [1.817, 4.069, 10.573], [0.015, 9.71, 3.813], [1.169, 2.52, 6.691]], "Ta": [[8.273, 10.159, 1.29], [1.871, 9.604, 3.254], [1.332, 2.376, 3.639], [6.138, 6.705, 7.847]], "Zr": [[7.309, 7.838, 3.603], [9.114, 9.34, 7.114], [9.29, 0.253, 4.417], [9.32, 6.087, 7.429], [7.271, 2.591, 6.752], [3.32, 2.079, 6.838], [2.108, 2.008, 0.249], [5.612, 4.732, 4.973], [2.958, 7.739, 0.405], [0.531, 9.845, 10.427], [8.093, 3.915, 9.579], [5.003, 10.062, 1.635], [5.989, 10.337, 5.342], [5.613, 1.881, 10.317], [8.161, 7.014, 0.255], [3.48, 7.522, 5.216], [2.306, 5.358, 2.872], [0.017, 1.341, 7.904], [4.338, 2.073, 3.172], [1.533, 7.447, 8.122], [9.369, 2.422, 1.285], [3.587, 4.455, 9.562], [10.692, 7.317, 2.633], [1.253, 4.561, 6.506], [3.643, 9.98, 8.142], [5.767, 5.204, 1.62], [0.341, 5.565, 10.435], [9.027, 4.918, 4.085], [6.499, 9.449, 9.442]]}}, "run_times": ["melt and quench on the learned potential PET-MAD-S 1.6 (with VASP's single points, to correct its pressure), 6 runs (97 to 101 atoms): 6,954 to 13,055 s each on 4 vCPUs (AMD EPYC).", "r²SCAN+rVV10 relaxation in VASP, 6 runs (97 to 101 atoms): 457 to 972 s each on 16 vCPUs (AMD EPYC, Intel Xeon).", "r²SCAN response to a field in VASP, 4 runs (97 to 101 atoms): 1,179 to 2,074 s each on 16 vCPUs (AMD EPYC, Intel Xeon).", "r²SCAN+rVV10 force constants in VASP, 4 runs (97 to 101 atoms): 483 to 661 s each on 16 vCPUs (AMD EPYC, Intel Xeon).", "r²SCAN+rVV10 elastic constants in VASP, 6 runs (97 to 101 atoms): 647 to 1,115 s each on 16 vCPUs (AMD EPYC).", "HSE06 levels in VASP, 4 runs (97 to 101 atoms): 208 to 676 s each on 16 vCPUs (AMD EPYC, Intel Xeon).", "r²SCAN optical spectrum in VASP, 4 runs (97 to 101 atoms): 568 to 941 s each on 16 vCPUs (AMD EPYC, Intel Xeon)."]}